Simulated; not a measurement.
{"material": "ZrO2 with Ga on 3.12% of the cation sites and Ta on 3.12% of the cation sites, stress-free", "series": ["Fluorite oxides with 1 Ga on cation sites and 1 Ta on cation sites, in a cell of 32 formula units, stress-free: the host changes", "ZrO2 with 1 X on cation sites and 1 Ta on cation sites, in a cell of 32 formula units, stress-free: the element X changes", "ZrO2 with 1 Ga on cation sites and 1 X on cation sites, in a cell of 32 formula units, stress-free: the element X changes", "ZrO2 with n Ga on cation sites and n Ta on cation sites, in a cell of 32 formula units, stress-free: the number n changes"], "method": "Plane-wave PAW DFT in our DFT code, with static nuclei, in a neutral periodic cell of 32 formula units, Zr30GaTaO64. Structures were searched with the learned potential PET-MAD, which also proposed the steps, and relaxed on r²SCAN+rVV10's forces at the k-point (¼, ¼, ¼). Values in r²SCAN, PBEsol and LDA are each relaxed again in that functional, on its own lattice, and HSE06's are single points on the r²SCAN+rVV10 structures. Energies, gaps and charges are taken on four k-points that include Γ, after a search for lower electronic states, which also tries spin in the main method, and in the others if the gap is narrow. A gap is between the last filled and the first empty level there, a defect's included. The smooth cutoff is centred at 570 eV, or 510 eV in HSE06. The cell's edges are free and its angles held, but for the monoclinic phase's own. The polar phase's long axis is a, its polar and spacer layers alternate along b, and its polar axis is c. Space groups are those of the pure oxides. Each phase was tested for a plateau by relaxing its atoms further, towards 0.001 eV/Å, and then its cell if they moved, and any fall of over 0.5 meV per formula unit was kept. The cations are in one fixed quasi-random arrangement. Coordinations are Hoppe's effective ones, with their weighted bond lengths. The search for the tetragonal phase leans against forms in which Hf and Zr lose their eighth bond, and of two searches for a sevenfold phase, one that keeps it whole is preferred to one that half collapses. Two cells' levels are lined up by the mean electrostatic potential at their O atoms. There is no vibrational, surface or interface energy.", "known_errors": ["The checks against measurements give mean differences, for r²SCAN+rVV10 unless another method is named. Our marks were set beforehand. A value's is in brackets, and changes between compositions or stresses have to be within 50% of their size, with 80% going the right way.", "The polar phase's lattice constants, against measured ones of HfO2 with Ce, Y or Zr and of ZrO2: 0.6% off on 16 values (mark 1%). This met our marks.", "The HSE06 gap, against a film of Hf0.5Zr0.5O2: 6% too high on 1 value (mark 10%). This met our marks.", "The tetragonal phase's energy over the monoclinic's at 0 K, against the heats of that change in hot HfO2 and ZrO2: 28% too high on 2 values (mark 30%); the change is 98% off. This missed our marks.", "Whether the dopants with which one lab found a high remanent polarisation (Y, La, Sr, Ba, Nd, Sm and Er) favour polar over monoclinic HfO2, at 6.25%, more than those with a low one (Al, Ga, In, Mg, Co and Ni): 42 of 42 pairs go the right way. This met our marks. The order within either group wasn't tested.", "Which way HfO2's phases move with more Y, Sr, Ba, Mg or Ce, against experiment: 5 of 6 go the right way. This met our marks. The wrong one is Mg's.", "Other dopants weren't checked, nor the effects of vacancies or strain.", "VASP's r²SCAN+rVV10 differs by 6% on 23 energies (of 36 meV per formula unit on average).", "In undoped crystals, on 33 energies (of 47 meV per formula unit on average), the differences from the RPA are 6% for r²SCAN+rVV10, 33% for r²SCAN, 13% for PBEsol, 35% for LDA and 50% for HSE06.", "A doped cell's stress-free phases are searched twice, the second time harder. So a lower form may remain.", "Another quasi-random arrangement of the dopants changed 84 energies between phases by 24% on average, and 28 meV per formula unit at most."], "energy_over_the_polar_phase_meV_per_formula_unit": {"monoclinic (P2₁/c)": {"r²SCAN+rVV10": -34.1, "r²SCAN": -49.7, "PBEsol": -51.9, "LDA": -39.6, "HSE06": -61.4, "methods_agree_on_the_sign": "yes"}, "antipolar orthorhombic (Pbca)": {"r²SCAN+rVV10": -9.1, "r²SCAN": -3.7, "PBEsol": -6.9, "LDA": -10.1, "HSE06": -0.5, "methods_agree_on_the_sign": "too close to tell"}, "tetragonal (P4₂/nmc)": {"r²SCAN+rVV10": 11.7, "r²SCAN": 14.4, "PBEsol": 12.8, "LDA": -2.0, "HSE06": 16.5, "methods_agree_on_the_sign": "too close to tell"}}, "lowest_of_these": {"r²SCAN+rVV10": "monoclinic", "r²SCAN": "monoclinic", "PBEsol": "monoclinic", "LDA": "monoclinic", "HSE06": "monoclinic"}, "r²SCAN+rVV10_over_the_polar_phase_in_two_other_quasi_random_arrangements_searched_once_meV_per_formula_unit": [{"monoclinic": -35.8, "antipolar": -10.5, "tetragonal": 15.6}, {"monoclinic": -33.4, "antipolar": -7.1, "tetragonal": 11.7}], "changes": {"from": "ZrO2, stress-free", "the monoclinic (P2₁/c) phase's energy over the polar phase's, in meV per formula unit": {"r²SCAN+rVV10": 0.1, "r²SCAN": 0.7, "PBEsol": 0.8, "LDA": -0.1, "HSE06": 1.3, "methods_agree_on_the_sign": "too close to tell"}, "the antipolar orthorhombic (Pbca) phase's energy over the polar phase's, in meV per formula unit": {"r²SCAN+rVV10": 4.7, "r²SCAN": 6.3, "PBEsol": 4.3, "LDA": 3.1, "HSE06": 6.9, "methods_agree_on_the_sign": "yes"}, "the tetragonal (P4₂/nmc) phase's energy over the polar phase's, in meV per formula unit": {"r²SCAN+rVV10": -15.1, "r²SCAN": -16.0, "PBEsol": -13.2, "LDA": -12.1, "HSE06": -15.2, "methods_agree_on_the_sign": "yes"}, "the polar phase's gap, in eV": {"r²SCAN+rVV10": -0.29, "r²SCAN": -0.27, "PBEsol": -0.26, "LDA": -0.3, "HSE06": -0.29, "methods_agree_on_the_sign": "yes"}, "the polar phase's last filled and first empty levels, in eV": {"HSE06": [0.05, -0.24]}}, "phases": {"polar orthorhombic (Pca2₁)": {"search": "PET-MAD relaxed 51 starts, of which 51 kept this phase, and r²SCAN+rVV10 refined 2.", "r²SCAN+rVV10": {"a_b_c_A": [5.27, 5.048, 5.073], "volume_per_cation_site_A3": 33.74, "by_element": {"Ga": {"coordination": 5.4, "bond_A": 2.018, "bader_charge_e": 2.01}, "Zr": {"coordination": 6.7, "bond_A": 2.143, "bader_charge_e": 2.69}, "Ta": {"coordination": 6.5, "bond_A": 2.041, "bader_charge_e": 3.04}, "O": {"coordination": 3.4, "bond_A": 2.134, "bader_charge_e": -1.34}}, "mean_anion_shifts_from_fluorite_A": {"tetragonal_along_a": 0.366, "polar_along_c": 0.274, "antipolar_along_c": 0.274}, "rms_shift_from_the_pure_phase_A": 0.07}, "r²SCAN": {"a_b_c_A": [5.288, 5.059, 5.087]}, "PBEsol": {"a_b_c_A": [5.256, 5.039, 5.062]}, "LDA": {"a_b_c_A": [5.21, 5.004, 5.022]}, "gap_eV": {"r²SCAN+rVV10": 4.11, "r²SCAN": 4.13, "PBEsol": 3.61, "LDA": 3.6, "HSE06": 5.23}}, "monoclinic (P2₁/c)": {"search": "PET-MAD relaxed 51 starts, of which 51 kept this phase, and r²SCAN+rVV10 refined 2.", "r²SCAN+rVV10": {"a_b_c_A": [5.294, 5.117, 5.206], "angles_deg": [90.0, 90.0, 99.0], "volume_per_cation_site_A3": 34.83, "by_element": {"Ga": {"coordination": 5.7, "bond_A": 2.025, "bader_charge_e": 2.02}, "Zr": {"coordination": 6.7, "bond_A": 2.139, "bader_charge_e": 2.68}, "Ta": {"coordination": 6.5, "bond_A": 2.041, "bader_charge_e": 3.03}, "O": {"coordination": 3.4, "bond_A": 2.133, "bader_charge_e": -1.34}}}, "r²SCAN": {"a_b_c_A": [5.334, 5.141, 5.199], "angles_deg": [90.0, 90.0, 99.2]}, "PBEsol": {"a_b_c_A": [5.296, 5.116, 5.189], "angles_deg": [90.0, 90.0, 99.4]}, "LDA": {"a_b_c_A": [5.239, 5.073, 5.161], "angles_deg": [90.0, 90.0, 99.3]}, "gap_eV": {"r²SCAN+rVV10": 4.03, "r²SCAN": 4.04, "PBEsol": 3.49, "LDA": 3.49, "HSE06": 5.11}, "last_filled_and_first_empty_levels'_shifts_from_the_polar_phase_eV": {"HSE06": [0.0, -0.13]}}, "antipolar orthorhombic (Pbca)": {"search": "PET-MAD relaxed 51 starts, of which 51 kept this phase, and r²SCAN+rVV10 refined 2.", "r²SCAN+rVV10": {"a_b_c_A": [5.243, 5.022, 5.072], "volume_per_cation_site_A3": 33.39, "by_element": {"Ga": {"coordination": 5.8, "bond_A": 2.049, "bader_charge_e": 2.02}, "Zr": {"coordination": 6.8, "bond_A": 2.148, "bader_charge_e": 2.69}, "Ta": {"coordination": 6.7, "bond_A": 2.048, "bader_charge_e": 3.04}, "O": {"coordination": 3.4, "bond_A": 2.138, "bader_charge_e": -1.34}}}, "r²SCAN": {"a_b_c_A": [5.253, 5.035, 5.087]}, "PBEsol": {"a_b_c_A": [5.233, 5.012, 5.061]}, "LDA": {"a_b_c_A": [5.195, 4.976, 5.02]}, "gap_eV": {"r²SCAN+rVV10": 4.06, "r²SCAN": 4.06, "PBEsol": 3.55, "LDA": 3.55, "HSE06": 5.18}, "last_filled_and_first_empty_levels'_shifts_from_the_polar_phase_eV": {"HSE06": [-0.09, -0.14]}}, "tetragonal (P4₂/nmc)": {"search": "PET-MAD relaxed 51 starts, of which 51 kept this phase, and r²SCAN+rVV10 refined 6.", "r²SCAN+rVV10": {"a_b_c_A": [5.206, 5.072, 5.074], "volume_per_cation_site_A3": 33.5, "by_element": {"Ga": {"coordination": 4.0, "bond_A": 1.896, "bader_charge_e": 1.99}, "Zr": {"coordination": 6.6, "bond_A": 2.149, "bader_charge_e": 2.7}, "Ta": {"coordination": 5.1, "bond_A": 1.976, "bader_charge_e": 3.02}, "O": {"coordination": 3.2, "bond_A": 2.133, "bader_charge_e": -1.34}}, "rms_shift_from_the_pure_phase_A": 0.11, "share_of_Hf_and_Zr_with_eight_bonds_of_those_that_vacancies_allow": 1}, "r²SCAN": {"a_b_c_A": [5.24, 5.084, 5.085]}, "PBEsol": {"a_b_c_A": [5.184, 5.061, 5.063]}, "LDA": {"a_b_c_A": [5.11, 5.022, 5.028]}, "gap_eV": {"r²SCAN+rVV10": 4.37, "r²SCAN": 4.44, "PBEsol": 3.87, "LDA": 3.8, "HSE06": 5.52}, "last_filled_and_first_empty_levels'_shifts_from_the_polar_phase_eV": {"HSE06": [-0.15, 0.13]}}, "non-polar orthorhombic (Pbcn)": {"search": "PET-MAD relaxed 51 starts, of which 51 kept this phase, and r²SCAN+rVV10 refined 2.", "not_found": "In r²SCAN+rVV10 it relaxed to a structure nearer to the tetragonal phase. It ended 0.11 Å rms from the pure tetragonal phase, with 0 atoms over 0.7 Å from its sites, and 4% of the way to the antipolar phase. That end lies at +11.8 meV per formula unit from the polar phase."}}, "r²SCAN+rVV10_structure_of_the_polar_phase": {"cell_A": [[10.54, 0.0, 0.0], [0.0, 10.096, 0.0], [0.0, 0.0, 10.145]], "fractional_positions": {"Ga": "0.0231 0.9972 0.0103", "Zr": "0.0161 0.0094 0.4984; 0.9863 0.2371 0.2440; 0.9836 0.2379 0.7526; 0.0145 0.5091 0.0001; 0.0128 0.5071 0.5016; 0.9851 0.7439 0.2515; 0.9839 0.7475 0.7539; 0.2356 0.0091 0.2491; 0.2298 0.0068 0.7537; 0.2603 0.2398 0.9986; 0.2655 0.2408 0.5005; 0.2331 0.5088 0.7495; 0.2656 0.7432 0.9990; 0.2639 0.7416 0.5008; 0.5126 0.0095 0.0004; 0.5154 0.0083 0.4991; 0.4881 0.2427 0.2517; 0.4829 0.2423 0.7494; 0.5156 0.5088 0.9979; 0.5163 0.5069 0.5007; 0.4852 0.7413 0.2488; 0.4845 0.7416 0.7486; 0.7370 0.0086 0.2459; 0.7330 0.0104 0.7491; 0.7649 0.2409 0.9975; 0.7679 0.2419 0.4977; 0.7359 0.5087 0.2487; 0.7364 0.5096 0.7501; 0.7670 0.7478 0.9999; 0.7650 0.7427 0.5003", "Ta": "0.2332 0.5085 0.2504", "O": "0.1389 0.1479 0.1313; 0.1171 0.1450 0.3775; 0.1347 0.1446 0.6288; 0.1044 0.1349 0.8835; 0.0726 0.4135 0.1843; 0.1881 0.4124 0.4210; 0.0680 0.4077 0.6765; 0.1807 0.4073 0.9275; 0.1419 0.6386 0.1306; 0.1160 0.6399 0.3739; 0.1342 0.6441 0.6261; 0.1144 0.6441 0.8783; 0.0685 0.9085 0.1779; 0.1836 0.9082 0.4269; 0.0663 0.9092 0.6751; 0.1807 0.9074 0.9314; 0.3853 0.1135 0.1264; 0.3664 0.1057 0.3757; 0.3836 0.1063 0.6254; 0.3596 0.1079 0.8759; 0.3144 0.3523 0.1859; 0.4353 0.3380 0.4323; 0.3163 0.3423 0.6782; 0.4302 0.3416 0.9314; 0.3814 0.6016 0.1285; 0.3594 0.6016 0.3709; 0.3844 0.6064 0.6232; 0.3652 0.6066 0.8751; 0.3196 0.8422 0.1775; 0.4337 0.8369 0.4303; 0.3143 0.8397 0.6809; 0.4322 0.8411 0.9289; 0.6365 0.1439 0.1249; 0.6172 0.1437 0.3737; 0.6340 0.1457 0.6240; 0.6070 0.1434 0.8758; 0.5682 0.4089 0.1783; 0.6836 0.4089 0.4273; 0.5668 0.4107 0.6803; 0.6822 0.4103 0.9278; 0.6344 0.6444 0.1245; 0.6138 0.6424 0.3748; 0.6351 0.6433 0.6247; 0.6153 0.6459 0.8748; 0.5663 0.9102 0.1799; 0.6843 0.9107 0.4288; 0.5643 0.9096 0.6778; 0.6806 0.9124 0.9304; 0.8923 0.1007 0.1118; 0.8681 0.1066 0.3684; 0.8848 0.1063 0.6199; 0.8502 0.1227 0.8622; 0.8210 0.3395 0.1785; 0.9361 0.3399 0.4264; 0.8186 0.3448 0.6736; 0.9321 0.3465 0.9280; 0.8874 0.6075 0.1267; 0.8643 0.6062 0.3768; 0.8860 0.6092 0.6271; 0.8653 0.6120 0.8773; 0.8156 0.8377 0.1832; 0.9343 0.8403 0.4295; 0.8154 0.8415 0.6799; 0.9322 0.8530 0.9310"}}, "run_times": ["one phase's search with PET-MAD, and its r²SCAN+rVV10 relaxations in our DFT code, 20 runs (96 atoms): 110 to 625 s each on 8 vCPUs (AMD EPYC, Intel Xeon).", "tighter r²SCAN+rVV10 relaxations of the phases in our DFT code, 12 runs (96 atoms): 46 to 320 s each on 8 vCPUs (AMD EPYC, Intel Xeon).", "r²SCAN+rVV10 single points in our DFT code, with a search for lower electronic states and Bader charges (96 atoms): 3,474 s on 8 vCPUs (Intel Xeon).", "the phases, bands and saddle relaxed again in r²SCAN, in our DFT code, with steps from PET-MAD (96 atoms): 1,408 s on 8 vCPUs (AMD EPYC).", "tighter r²SCAN relaxations of the phases in our DFT code (96 atoms): 779 s on 8 vCPUs (Intel Xeon).", "r²SCAN single points in our DFT code, with a search for lower electronic states (96 atoms): 700 s on 8 vCPUs (AMD EPYC).", "the phases, bands and saddle relaxed again in PBEsol, in our DFT code, with steps from PET-MAD (96 atoms): 2,081 s on 8 vCPUs (Intel Xeon).", "tighter PBEsol relaxations of the phases in our DFT code (96 atoms): 281 s on 8 vCPUs (Intel Xeon).", "PBEsol single points in our DFT code, with a search for lower electronic states (96 atoms): 127 s on 8 vCPUs (AMD EPYC).", "the phases, bands and saddle relaxed again in LDA, in our DFT code, with steps from PET-MAD (96 atoms): 2,237 s on 8 vCPUs (Intel Xeon).", "tighter LDA relaxations of the phases in our DFT code (96 atoms): 125 s on 8 vCPUs (AMD EPYC).", "LDA single points in our DFT code, with a search for lower electronic states (96 atoms): 423 s on 8 vCPUs (Intel Xeon).", "HSE06 single points in our DFT code, with a search for lower electronic states (96 atoms): 1,854 s on 16 vCPUs (AMD EPYC).", "r²SCAN+rVV10 single points in our DFT code, with a search for lower electronic states, 2 runs (96 atoms): 124 s each on 16 vCPUs (Intel Xeon 6975P-C).", "r²SCAN+rVV10 single points in our DFT code, with a search for lower electronic states (96 atoms): 443 s on 8 vCPUs (Intel Xeon).", "HSE06 single points in our DFT code, with a search for lower electronic states (96 atoms): 76 s on one H100."]}